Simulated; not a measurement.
{"formula": "Er2HfS5", "space_group": "Pnma", "property": "point defect", "of": {"defect": "Cl on S's site", "site": ["S", "8d", 0.0956, 0.036, 0.6598]}, "method": {"name": "HSE06 supercell at one k-point, with the atoms held where r²SCAN left them after a search in PBEsol, and corrected for its size", "program": "VASP 6.6.1, with our DFT code for the band gap and the permittivities, and pydefect 0.10.1 for the correction"}, "notes": ["Only the nearest neighbours are listed, so longer bonds may be left out.", "A shallow level's depth isn't the hybrid's own, since the model takes its mass and permittivity from the study in r²SCAN.", "The remaining notes are on the crystal's structure and ground state.", "Er is calculated as trivalent, with its 4f electrons held in the core, so their moment and levels are left out. Its PAW file is pslibrary's, regenerated with an added f projector that was set by agreement with VASP.", "The gap in r²SCAN is typically 20 to 30% too narrow, by our tests.", "The ground state's values with spin–orbit coupling are our DFT code's without it, plus the changes that VASP finds in r²SCAN, since our DFT code can't add it with our PAW files that hold 4f electrons in the core."], "caution": "Some of these results are doubtful; see the notes after them.", "structure": {"cell": {"a": 11.498, "b": 7.657, "c": 7.207}, "sites": [["Er", "8d", 0.1793, 0.003, 0.0191], ["Hf", "4c", 0.4951, 0.25, 0.0757], ["S", "4c", 0.2078, 0.25, 0.3081], ["S", "4c", 0.3193, 0.25, 0.8299], ["S", "4c", 0.497, 0.25, 0.4485], ["S", "8d", 0.0956, 0.036, 0.6598]], "relaxed_in": "r²SCAN", "starting_structure": "a calculated one from the Materials Project"}, "values": {"host_band_gap_eV": 2.08, "stable_charges": [1, 0], "transition_levels": [{"charges": "+1/0", "above_valence_band_eV": 2.05, "below_conduction_band_eV": 0.03, "kind": "shallow donor"}]}, "ground_state": {"method": "r²SCAN", "program": "our DFT code", "energy_above_hull_meV_per_atom": 25, "magnetic_order_without_4f_moments": "none"}, "notes_on_the_results": {"notes": ["Charges from +1 to −1 were calculated, in a supercell of 64 atoms whose images lie 10.5 Å apart. There, at one mean-value k-point, away from Γ, VASP relaxed twelve defect structures with PBEsol, and then, with r²SCAN, the best at each charge that the defect held. A relaxation stops, often at its first step in the second functional, once it is predicted to gain under 4 meV more in the first or 8 meV in the second, and that gain is counted. One that runs out of steps may have up to 50 meV left. The size correction (after Kumagai and Oba) uses a static permittivity of 16.8 to 19.1 by axis. Of three sites it is on the one that is lowest at a charge of +1, by 0.02 and 0.38 eV in PBEsol. Its other charges were started only there, and on another site its levels may differ. Of the four sites that S has, only three were calculated.", "VASP then ran HSE06 on two of the defect's structures and on the perfect cell, with the atoms held. Those are the states that were stable in r²SCAN or might become so, and the hybrid hasn't tested any other charge. The valence-band top is the perfect cell's highest level, moved by r²SCAN's step from its k-point to the true top, and the gap of 2.1 eV is HSE06's by our DFT code. These values leave out spin–orbit coupling, which narrows the ground state's gap by 0.05 eV. The 4f electrons of Er are held in the core, so any band edge, level or trapping that they would bring is left out.", "As the Fermi level rises through the gap, the defect's charge goes from +1 to 0. (+1/0) is shallow: no deeper state of its electron was found, and a hydrogen-like model with a calculated band mass of 0.7 free-electron masses binds it by roughly 0.03 eV. No negative state was found to be stable in the gap.", "Counting from the valence-band top, the study from r²SCAN's energies, in the same gap, has (+1/0) shallow, about 0.03 eV from the conduction-band bottom by a hydrogen-like model.", "At a charge of +1, it has 2 Hf at 2.59 to 2.75 Å, 2 Er at 2.88 Å and 1 S at 3.15 Å, where S had 2 Hf at 2.50 to 2.63 Å, 2 Er at 2.78 Å and 1 S at 3.20 Å.", "In HSE06 some of the charge is in a band at a charge of 0, so that state is left out.", "At a charge of −1 the extra electrons spread widely from each of the search's usual starting structures that settled in PBEsol, whose conduction band lies too low. So four distorted starting structures were relaxed again at a k-point where that band lies 0.36 eV higher. None gave a settled structure with those electrons localised in the gap. A DX centre isn't ruled out.", "These further numbers aren't settled. A state at a charge of 0 isn't counted, since some of the charge is in a band. If it is counted, then by HSE06's own states, at +1 and 0, (+1/0) lies 0.04 eV below the conduction-band bottom. The energy of so spread an electron depends on the cell. At its one k-point, the perfect crystal's lowest empty level lies 0.19 eV above the conduction-band bottom, and the electron gains up to 0.10 eV by exchange with itself."], "on_the_method": {"known_error": "Twenty donors' levels were 0.13 eV from measured ones on average, but the eight deeper than 0.1 eV were 0.3 off and the worst 1.2."}}, "run_times": {"this_property": ["Our DFT code, r²SCAN single point (32 atoms, 18 k-points): 33 s on 4 vCPUs (Intel Xeon).", "Our DFT code, HSE06 single point (32 atoms, 18 k-points): 3.0 min on 32 vCPUs (Intel Xeon).", "Our DFT code, r²SCAN single point with band energies (32 atoms, 32 k-points, bands at 4 k-points): 16 s on 16 vCPUs (AMD EPYC).", "Our DFT code, r²SCAN DFPT Γ-point phonons, permittivity and Born charges with their ground state (32 atoms, 24 k-points, 144-point k-mesh for the field's response in a reduced basis): 31 min on 16 vCPUs (AMD EPYC).", "pydefect, finite-size charge corrections, 12 runs: 2 to 3 s each on 4 vCPUs (AMD EPYC), summing to 32 s.", "Its runs, timed or not, include those on the perfect crystal, and the semilocal search for the defect's structures."]}}